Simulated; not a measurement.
{"formula": "Sn3As2P", "space_group": "I4/mmm", "property": "optical response and colour of a metal", "method": {"name": "r²SCAN", "program": "dft", "known_error": "In our tests on 21 metals, its reflectance near 633 nm missed the measured one by 4 percentage points in the median, but by 19 to 28 in copper, TiN and AuAl₂, and in an earlier test by 38 in VN."}, "notes": ["The spectrum is that of independent particles, without local fields or spin–orbit coupling. The free electrons' damping isn't calculated, but taken as 0.1 eV. The transitions between bands are smeared by 0.1 eV, and their lifetimes, which would smooth peaks and dips, are left out.", "A reflectance is a flat surface's at normal incidence, and the colour is that of its mirror reflection in daylight. They and ε are means over polarisations. The film is free-standing and has that mean ε, and the sunlight is AM1.5G. The sphere is far smaller than the wavelength, and a value for a range is a mean over photon energy.", "The lowest plasmon is taken as the first energy at which ε₁ rises through zero with an ε₂ under 2, or under 5 if that zero is sharp. The strongest peak of energy loss can lie far higher. Over 8 eV ε₁ often grazes zero, so the plasmon can be many eV wide, and another zero could have counted. Its energy hasn't been tested against measurement."], "values": {"unscreened_plasma_energy_of_free_electrons_eV": 8.56, "least_unscreened_plasma_energy_over_polarisations_eV": 8.41, "polarisation_of_plasmon_and_onset": "none, as they are those of the mean ε", "lowest_plasmon_eV": 16.14, "interband_onset_eV": null, "reflectance_percent": {"450 nm": 73, "550 nm": 75, "633 nm": 70, "650 nm": 68}, "permittivity_at_633_nm": {"ε1": -5.3, "ε2": 55}, "interband_ε2": {"0.5 eV": 8.0, "0.75 eV": 3.0, "1 eV": 2.1, "1.25 eV": 3.7, "1.5 eV": 12, "2 eV": 53, "3 eV": 17, "5 eV": 2.6}, "plasmonic_quality_−ε1/ε2_at_633_nm": 0.1, "colour_CIELAB": {"L*": 89, "a*": -2, "b*": 1, "C*": 2}, "sunlight_absorbed_by_an_opaque_piece_percent": 27, "daylight_through_a_10_nm_film_percent": 9, "width_of_hyperbolic_range_eV": 0.0, "absorption_of_a_small_sphere_in_water_um2_per_um3": {"400 to 700 nm": 7.2, "700 to 1350 nm": 4.8}, "mean_interband_ε2_from_800_to_2500_nm": 4.7}, "structure": {"cell": {"a": 4.026, "c": 17.053}, "sites": [["Sn", "2a", 0, 0, 0], ["Sn", "4e", 0, 0, 0.3377], ["As", "4e", 0, 0, 0.1665], ["P", "2b", 0, 0, 0.5]], "relaxed_in": "r²SCAN", "starting_structure": "a calculated one from the Alexandria database"}, "ground_state": {"method": "r²SCAN", "program": "dft", "energy_above_hull_meV_per_atom": 40, "magnetic_order": "none"}, "notes_on_the_results": {"notes": ["The free electrons' plasma energy is 8.56 eV (8.6 across c and 8.4 along c). The mean ε₁ first rises through zero at 1.39 eV, but with an ε₂ of 8.7 that is too damped to count as a plasmon. The lowest zero that is sharp, or has little loss, is the plasmon at 16.14 eV.", "Up to 8 eV, the mean ε₂ of the transitions between bands has local peaks of 54 at 2.0 eV and 5.1 at 6.7 eV. It is already over 1 at 0.3 eV, the lowest energy that is looked at, so no onset is given. A clear window, in which it stays under 1 just above the plasmon, is looked for only where the plasmon lies under 5 eV.", "Between 0.5 and 5 eV, a small sphere of it in water absorbs with its most prominent peak at 1.36 eV, where its cross-section for each volume is 18 μm² per μm³ and ε is −3.5 + 8.1i for the polarisation that absorbs most. By 5 eV that cross-section has risen further, to 199. The sphere's plasmon needs ε₁ near −3.5 and a small ε₂."]}, "run_times": {"this_property": ["r²SCAN single point with independent-particle optics (6 atoms, 512 k-points, 80 bands, k·p interpolation between the k-points): 40 s on 4 vCPUs (AMD EPYC)."]}}